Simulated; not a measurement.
{"formula": "EuAl2Cl8", "space_group": "P2/c", "property": "electronic permittivity and Born charges", "method": {"name": "HSE06 perturbation theory, with the ions held, on the structure from r²SCAN+rVV10, in its magnetic order", "program": "dft", "known_error": "In our tests of HSE06 on 15 magnetic insulators, beside four in which it gave no value or didn't finish, the electronic permittivity was typically 6% from the measured one, and no crystal's mean error was much over 10%, except in two compounds of Eu, whose values were 20 and 51% too high, but no tested crystal was made of layers or chains."}, "notes": ["The indices and the reflectance, at normal incidence, hold well below the gap and above the vibrations, and the polarisability is by Clausius and Mossotti's relation. A single permittivity is a mean over directions, and the single index and the reflectance follow from the mean electronic permittivity. The principal indices are listed lowest first, and the birefringence is their spread.", "Tensors have x along a and y in the plane of a and b, and a Born tensor is that of the atom at its site's listed position, with a row for each direction of the field. An element's sites are numbered in the structure's order.", "The structure's stability wasn't tested in HSE06.", "The remaining notes are on the crystal's structure and ground state.", "r²SCAN can make the volume of a compound of divalent Eu 5% too small.", "r²SCAN puts europium's filled 4f states too high, so the real gap may be much wider than r²SCAN's.", "r²SCAN+rVV10 can choose the wrong magnetic order, or give one to a crystal that really has none."], "caution": "The crystal's structure or ground state is in some doubt; see the notes after the results.", "structure": {"cell": {"a": 6.687, "b": 6.927, "c": 12.783, "beta": 92.29}, "sites": [["Eu", "2e", 0, 0.1696, 0.25], ["Al", "4g", 0.1807, 0.2559, 0.9137], ["Cl", "4g", 0.1242, 0.1697, 0.6185], ["Cl", "4g", 0.2645, 0.4924, 0.3278], ["Cl", "4g", 0.2329, 0.327, 0.076], ["Cl", "4g", 0.351, 0.0086, 0.8676]], "relaxed_in": "r²SCAN+rVV10", "starting_structure": "a calculated one from the Materials Project"}, "values": {"electronic_permittivity": 2.66, "refractive_index": 1.63, "principal_refractive_indices": [1.589, 1.649, 1.654], "birefringence": 0.065, "reflectance_below_the_gap": 0.057, "electronic_polarisability_Å3_per_formula_unit": 25.1, "electronic_permittivity_tensor": [[2.52, 0, 0.01], [0, 2.73, 0], [0.01, 0, 2.72]], "born_charges_e": [{"site": "Eu", "mean": 2.47, "tensor": [[2.0, 0, 0.04], [0, 2.75, 0], [-0.04, 0, 2.65]]}, {"site": "Al", "mean": 2.46, "tensor": [[2.0, -0.02, -0.02], [0.18, 2.69, -0.07], [0.05, 0.11, 2.69]]}, {"site": "Cl1", "mean": -0.87, "tensor": [[-0.99, 0.15, -0.11], [0.18, -0.86, 0.22], [-0.12, 0.23, -0.77]]}, {"site": "Cl2", "mean": -0.96, "tensor": [[-0.59, 0, 0.02], [0.01, -1.47, -0.55], [0.02, -0.53, -0.83]]}, {"site": "Cl3", "mean": -0.96, "tensor": [[-0.56, -0.05, 0.11], [-0.06, -0.62, 0], [0.11, -0.04, -1.69]]}, {"site": "Cl4", "mean": -0.9, "tensor": [[-0.87, 0.2, -0.02], [0.14, -1.11, -0.31], [-0.05, -0.32, -0.72]]}]}, "ground_state": {"method": "r²SCAN+rVV10", "program": "dft", "energy_above_hull_meV_per_atom": 0, "magnetic_order": "ferromagnetic", "kind_of_order_is_decided_in_this_method": false}, "notes_on_the_results": {"notes": ["Light that passes straight through the layers has indices of 1.648 and 1.654, which differ by 0.005.", "The remaining notes are on the crystal's structure and ground state.", "The magnetic order is undecided, since the lowest states are too close to rank with confidence.", "The gap depends on the order: in r²SCAN+rVV10 and on the same k-points, another state, with opposed spins and no net moment, has a gap that is 0.10 eV wider."]}, "run_times": {"this_property": ["HSE06 single point (22 atoms, 8 k-points, spin-polarised): 41 s on 16 vCPUs (AMD EPYC).", "HSE06 DFPT permittivity and Born charges with their ground state (22 atoms, 8 k-points, further k-points of its own for the field's response, spin-polarised): 6.8 min on 32 vCPUs (Intel Xeon).", "Together these used 3.8 vCPU-hours."]}}